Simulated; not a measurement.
{"formula": "CrRh3Zn2", "space_group": "Cmmm", "property": "magnetic moments under pressure", "method": {"name": "r²SCAN, from cells of slightly less and more volume with the shape and atoms relaxed, at 0 K", "program": "dft", "known_error": "In our tests of r²SCAN on three strongly magnetic metals, the net moment's fall with pressure was within 12% of the measured one in two of them, but three times too small in YFe₂, and in 29 crystals whose d ln m/d ln V was 1 or more, another meta-GGA found no magnetic order in half, and typically differed by a factor of two in the rest."}, "notes": ["The remaining notes are on the crystal's structure and ground state.", "r²SCAN can give a metal moments that are too large, or that the real one lacks, and can choose the wrong order."], "values": {"log_moment_slope_with_log_volume": 1.16, "hydrostatic_bulk_modulus_GPa": 200}, "structure": {"cell": {"a": 4.219, "b": 12.65, "c": 5.997}, "sites": [["Cr", "4i", 0, 0.1648, 0], ["Rh", "4k", 0, 0, 0.2494], ["Rh", "8n", 0, 0.3321, 0.2475], ["Zn", "2b", 0.5, 0, 0], ["Zn", "2c", 0.5, 0, 0.5], ["Zn", "4j", 0, 0.167, 0.5]], "relaxed_in": "r²SCAN", "starting_structure": "a guess, made by putting other elements into another crystal's structure, and relaxing or resizing it with learned potentials"}, "ground_state": {"method": "r²SCAN", "program": "dft", "energy_above_hull_meV_per_atom": 0, "magnetic_order": "antiferromagnetic"}, "notes_on_the_results": {"notes": ["With 2% less and more volume (steps of 0.02 in ln V), and the shape and atoms relaxed, in the same magnetic order, the pressure changes by +4.21 and −3.80 GPa, which is a bulk modulus of 200 GPa. Each 1% of volume changes a by 0.34%, b by 0.34% and c by 0.32%.", "The integral of the spin density's size, which is 0.51 μB per atom, changes by −2.30% when squeezed and by +2.36% when stretched, so d ln m/d ln V is 1.16."]}, "run_times": {"this_property": ["r²SCAN relaxation in a fixed cell, 8 runs (12 atoms, 540 k-points, spin-polarised): from 25 s (2 steps) to 91 s (3 steps) on 16 vCPUs, summing to 7.2 min."]}}